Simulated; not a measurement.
{"property": "core-level binding energies and their shifts (XPS)", "surface": "amorphous HfO₂ with 6.7 OH per nm²", "species": "What this step leaves on the surface.", "step": "Co-reactant's ligand exchange, on amorphous HfO₂ with 6.7 OH per nm²: first Hf(NEtMe)₄ binds at O–H and loses NEtMe as HNEtMe; and in this step H₂O replaces the grafted group's NEtMe with OH, releasing HNEtMe", "equation": "O–Hf(NEtMe)₃* + H₂O → O–Hf(NEtMe)₂(OH)* + HNEtMe", "notation": "A star marks what is bound to the surface. The atoms before a grafted atom count the surface's hydrogens that its ligands have taken, and it may be bonded to more. NEtMe is ethylmethylamido.", "molecules": ["Hf(NEtMe)₄, tetrakis(ethylmethylamido)hafnium (TEMAH)", "H₂O, water", "HNEtMe, ethylmethylamine"], "structure_from": "r²SCAN+rVV10 in our DFT code relaxed it, after a search with a learned potential. In that functional the step's energy is -0.61 eV, where a negative one is downhill. That doesn't show that the step occurs, and the product may have lower forms.", "series": ["Core levels after a step on several surfaces: first Hf(NEtMe)₄ binds at X–H and loses NEtMe as HNEtMe; and in this step H₂O replaces the grafted group's NEtMe with OH, releasing HNEtMe, changing the surface", "Core levels after a step on amorphous HfO₂ with 6.7 OH per nm²: first M(NEtMe)₄ binds at O–H and loses NEtMe as HNEtMe; and in this step H₂O replaces the grafted group's NEtMe with OH, releasing HNEtMe, changing the central atom M", "Core levels after a step on amorphous HfO₂ with 6.7 OH per nm²: first HfL₄ binds at O–H and loses L as HL; and in this step H₂O replaces the grafted group's L with OH, releasing HL, changing the ligand L"], "slab": "The slab was cut from a glass that the learned potential PET-MAD-S 1.6 quenched from the melt, and that r²SCAN+rVV10 relaxed to zero stress. Its lower part is held, and carries three split water molecules. That potential placed the water, and annealed the slab, and r²SCAN+rVV10 then chose among several forms. Here its cell has 64 O, 29 Hf, 30 H, 6 C and 2 N in all, on 1.19 nm², which makes 0.84 of the added species per nm². This is one patch of 1.2 nm² of one glass, whose sites differ from each other and from other patches'.", "definition": "A binding energy is the energy that takes one electron out of that atom's core shell, with the other electrons relaxed and the nuclei held, as in the main line of an X-ray photoelectron spectrum (XPS). It counts from the clean face's vacuum level, with the substrate's own lines held where they are on the clean face, as spectra are aligned in practice. A measured spectrum counts from the sample's Fermi level, and so lies several eV lower, so it's the distances between the lines here, the substrate's included, that compare with one. A shift is this line less the other, so that a positive one is a higher binding energy. Its initial-state part is the change in the depth of the shell's Kohn–Sham level without a hole, and its final-state part is the rest, which is negative where the hole is better screened. Satellites, multiplets and vibrations are left out.", "method": "Plane-wave PAW DFT in VASP 6.6.1, in r²SCAN, HSE06 and PBEsol, all on that one structure, with a cutoff of 450 eV, real-space projectors, Gaussian smearing of 0.05 eV, the Γ point, and the Coulomb kernel cut off across the vacuum. The PAW files are O, Hf_sv_GW, H, C and N_GW. Each energy is the difference of two self-consistent total energies, with and without the hole (ΔSCF). The hole is spherical and has no spin, and the rest of the core is frozen. The runs have no spin. The electron leaves the slab. Our own classical correction turns the thin slab, with a hole in every cell, into a thick solid with one hole. It treats the hole as a charge in a layered dielectric (after Komsa and Pasquarello, Phys. Rev. Lett. 110, 095505, 2013), whose permittivity is the slab's own answer to a field in r²SCAN. With a hole the bands' fillings are held, with few or no empty bands, so VASP's warnings of too few bands and of their order are expected. The energy is minimised until a step gains under 3 meV, or for at most 16 steps (twice, if those still gain over 30), in PBEsol from the ground state's orbitals, and then in each other functional from the last one's. That aims at the state which grows out of the ground state, though where the hole pulls an empty level down, electrons can drift into it. Charges are Bader's, from critic2, and count the hole's own. They're only a rough guide to a shift, since a hole makes its atom's basin swell, and the border between two atoms of one element moves easily. So a species' gain of Bader electrons overstates what the hole draws from the slab, most of all where its atom is bonded to the surface. A bond here is a distance within about 0.4 Å of the sum of two covalent radii.", "scale": "The calculation gives only differences, so each functional is made to match one measured line of each element, which no shift depends on: Hf 4f7/2 at 14.2 eV from the Fermi level in hafnium (as given by the X-Ray Data Booklet), with HSE06 made to match r²SCAN on HfCl4 gas instead; O 1s at 539.9 eV in H2O gas (as given by Ozaki et al., 2016); N 1s at 405.52 eV in NH3 gas (as given by Jana and Herbert, 2023); C 1s at 290.84 eV in CH4 gas (as given by Wang and Chong, 2025). ", "known_errors": "Our lab check was on OH, water and small molecules on oxides, half of them on TiO₂. r²SCAN missed 14 measured shifts between two lines of one element in one sample by 0.30 eV on average, or 11% of their mean size (HSE06 by 0.31 eV and PBEsol by 0.29 eV), and by 1.1 at most, and had the right sign in 14 of the 14 of 0.2 eV or more. It missed 4 distances between lines of unlike elements by 0.34 eV on average, or 0.16% (HSE06 by 0.26 eV and PBEsol by 0.53 eV), and by 0.5 at most. That met our own marks. It had no case like this one, with such a species on this sort of substrate, so these values' errors may be larger. A transition metal's own line in a compound is less sure: r²SCAN missed 6 measured shifts of Ti, Cr, Fe and Co between gases by 0.45 eV on average, or 18% (HSE06 by 0.30 eV). The scale of Hf is set in a metallic crystal, and carries over to other materials less well. On such scales r²SCAN's binding energies of gases were off from measurements by -0.1 to +0.1 eV for Sn, -1.2 to -0.3 eV for Ti, -1.1 to -0.3 eV for Cr, +0.3 to +0.4 eV for Fe and +0.2 to +0.9 eV for Co (at most 0.3%), and no other element was tested. A distance between such a line and another element's has that error too, and shifts between like compounds should be surer. On the molecules by which we chose the PAW files, r²SCAN's shifts differed on average from those of all-electron PySCF, whose whole core relaxes, by 0.04 eV for Hf (2%; 3 molecules; 0.25 eV in the final-state part alone), 0.03 eV for O (2%; 8 molecules; 0.05 eV in the final-state part alone), 0.04 eV for N (1%; 8 molecules; 0.02 eV in the final-state part alone) and 0.05 eV for C (1%; 10 molecules; 0.03 eV in the final-state part alone). In tests on a few insulators and semiconductors, a line moved by 0.03 eV on average and 0.16 at most with the holes twice as far apart, at the same coverage (21 holes, in PBEsol); by 0.03 eV on average and 0.10 at most with a thicker slab (9 holes, in PBEsol); by 0.01 eV on average and 0.08 at most with a finer k-mesh (15 holes, in PBEsol); by 0.03 eV on average and 0.13 at most with a cutoff of 600 eV and exact projectors (9 holes, in r²SCAN). Between our thin slabs of one compound, the distance of the substrate's own lines from each other varies by up to about 0.4 eV (0.7 in SrTiO₃). No shift of a surface species from a free molecule was checked against measurements, and such a one also has the error of the face's vacuum level. The lines are for this coverage, and include the field of the species in the other cells. In three PBEsol tests outside metals, a quarter of the coverage moved a line by 0.14 to 0.37 eV, or 14 to 27% of the species' change to the vacuum level. A line also depends on its structure: bonds 0.02 Å shorter moved one molecule's Hf 4f by 0.22 eV.", "substrate": {"about": "Its own lines are of a hole on one atom near the clean slab's middle, which is only 6 Å under its outermost atoms, moved by their initial-state shifts to the mean of that element's atoms there.", "binding_energy_eV": {"Hf 4f7/2": {"r²SCAN": 20.53, "HSE06": 20.5, "PBEsol": 20.19}, "O 1s": {"r²SCAN": 534.35, "HSE06": 534.35, "PBEsol": 534.51}}, "standard_deviation_of_those_atoms'_levels_in_r²SCAN_eV": {"Hf": 0.2, "O": 0.3}, "electronic_permittivity_in_the_slab's_middle_in_r²SCAN": 4.4, "change_of_the_vacuum_level_from_the_clean_face's_in_r²SCAN_eV": 0.31}, "lines": [{"line": "Hf 4f7/2", "atom": "Hf1", "which_is": "Hf in C6H17HfN2O, bonded to O and 2 N, and to 3 O of the surface", "atoms_like_it_with_itself": 1, "bond_lengths_ang": {"O": [1.95], "N": [2.04, 2.12], "surface O": [2.12, 2.25, 2.39]}, "height_over_the_clean_face's_outermost_heavy_atom_ang": -0.5, "binding_energy_eV": {"r²SCAN": 19.92, "HSE06": 19.9, "PBEsol": 19.58}, "shifts": [{"from": "the substrate's own line", "eV": {"r²SCAN": -0.6, "HSE06": -0.59, "PBEsol": -0.61}, "initial-state_part_in_r²SCAN_eV": -0.74, "final-state_part_in_r²SCAN_eV": 0.14}, {"from": "free Hf(NEtMe)4's Hf bonded to 4 N", "eV": {"r²SCAN": -0.21, "HSE06": -0.22, "PBEsol": -0.28}, "initial-state_part_in_r²SCAN_eV": 0.43, "final-state_part_in_r²SCAN_eV": -0.64}], "in_r²SCAN": {"bader_charge_without_and_with_the_hole_e": [2.51, 2.59], "species'_gain_of_bader_electrons_with_the_hole": 0.29, "correction_for_the_hole's_images_already_included_eV": 2.93}}, {"line": "O 1s", "atom": "O2", "which_is": "O in C6H17HfN2O, bonded to H and Hf", "atoms_like_it_with_itself": 1, "bond_lengths_ang": {"H": [0.96], "Hf": [1.95]}, "hydrogen_bonds": ["donated to O, 2.09 Å from the H"], "height_over_the_clean_face's_outermost_heavy_atom_ang": -0.3, "binding_energy_eV": {"r²SCAN": 535.22, "HSE06": 535.17, "PBEsol": 535.23}, "shifts": [{"from": "the substrate's own line", "eV": {"r²SCAN": 0.87, "HSE06": 0.82, "PBEsol": 0.72}, "initial-state_part_in_r²SCAN_eV": -0.08, "final-state_part_in_r²SCAN_eV": 0.95}, {"from": "free H2O's O bonded to 2 H", "eV": {"r²SCAN": -4.68, "HSE06": -4.73, "PBEsol": -4.67}, "initial-state_part_in_r²SCAN_eV": -1.34, "final-state_part_in_r²SCAN_eV": -3.34}], "in_r²SCAN": {"bader_charge_without_and_with_the_hole_e": [-1.3, -0.78], "species'_gain_of_bader_electrons_with_the_hole": 0.17, "correction_for_the_hole's_images_already_included_eV": 2.87}}, {"line": "N 1s", "atom": "N3", "which_is": "N in C6H17HfN2O, bonded to 2 C and Hf", "atoms_like_it_with_itself": 2, "bond_lengths_ang": {"C": [1.45, 1.46], "Hf": [2.04]}, "height_over_the_clean_face's_outermost_heavy_atom_ang": 1.4, "binding_energy_eV": {"r²SCAN": 401.69, "HSE06": 401.74, "PBEsol": 401.84}, "shifts": [{"from": "free Hf(NEtMe)4's N bonded to 2 C and Hf", "eV": {"r²SCAN": -1.06, "HSE06": -1.07, "PBEsol": -1.09}, "initial-state_part_in_r²SCAN_eV": -0.26, "final-state_part_in_r²SCAN_eV": -0.8}], "in_r²SCAN": {"bader_charge_without_and_with_the_hole_e": [-1.3, -1.21], "species'_gain_of_bader_electrons_with_the_hole": 0.16, "range_of_the_like_atoms'_initial-state_shifts_from_this_one_eV": [0.0, 0.26], "correction_for_the_hole's_images_already_included_eV": 3.11}}, {"line": "C 1s", "atom": "C4", "which_is": "C in C6H17HfN2O, bonded to 2 H, N and C", "atoms_like_it_with_itself": 1, "bond_lengths_ang": {"H": [1.09, 1.1], "N": [1.46], "C": [1.53]}, "height_over_the_clean_face's_outermost_heavy_atom_ang": 2.5, "binding_energy_eV": {"r²SCAN": 289.74, "HSE06": 289.77, "PBEsol": 289.74}, "shifts": [{"from": "free Hf(NEtMe)4's C bonded to 2 H, N and C", "eV": {"r²SCAN": -1.08, "HSE06": -1.08, "PBEsol": -1.1}, "initial-state_part_in_r²SCAN_eV": -0.36, "final-state_part_in_r²SCAN_eV": -0.72}], "in_r²SCAN": {"bader_charge_without_and_with_the_hole_e": [0.35, -0.73], "species'_gain_of_bader_electrons_with_the_hole": 0.12, "correction_for_the_hole's_images_already_included_eV": 3.27}}, {"line": "C 1s", "atom": "C5", "which_is": "C in C6H17HfN2O, bonded to 2 H, N and C", "atoms_like_it_with_itself": 1, "bond_lengths_ang": {"H": [1.1, 1.1], "N": [1.46], "C": [1.53]}, "height_over_the_clean_face's_outermost_heavy_atom_ang": -1.1, "binding_energy_eV": {"r²SCAN": 289.63, "HSE06": 289.68, "PBEsol": 289.58}, "shifts": [{"from": "free Hf(NEtMe)4's C bonded to 2 H, N and C", "eV": {"r²SCAN": -1.19, "HSE06": -1.17, "PBEsol": -1.25}, "initial-state_part_in_r²SCAN_eV": 0.01, "final-state_part_in_r²SCAN_eV": -1.2}], "in_r²SCAN": {"bader_charge_without_and_with_the_hole_e": [0.4, -0.72], "species'_gain_of_bader_electrons_with_the_hole": 0.14, "correction_for_the_hole's_images_already_included_eV": 2.8}}, {"line": "C 1s", "atom": "C6", "which_is": "C in C6H17HfN2O, bonded to 3 H and N", "atoms_like_it_with_itself": 2, "bond_lengths_ang": {"H": [1.09, 1.1, 1.1], "N": [1.45]}, "height_over_the_clean_face's_outermost_heavy_atom_ang": 1.9, "binding_energy_eV": {"r²SCAN": 289.64, "HSE06": 289.67, "PBEsol": 289.6}, "shifts": [{"from": "free Hf(NEtMe)4's C bonded to 3 H and N (the mean of 4 such atoms, at 290.79 eV in r²SCAN, which lie from 290.73 to 290.92)", "eV": {"r²SCAN": -1.15, "HSE06": -1.15, "PBEsol": -1.16}, "initial-state_part_in_r²SCAN_eV": -0.44, "final-state_part_in_r²SCAN_eV": -0.71}], "in_r²SCAN": {"bader_charge_without_and_with_the_hole_e": [0.4, -0.78], "species'_gain_of_bader_electrons_with_the_hole": 0.12, "range_of_the_like_atoms'_initial-state_shifts_from_this_one_eV": [0.0, 0.06], "correction_for_the_hole's_images_already_included_eV": 3.19}}, {"line": "C 1s", "atom": "C7", "which_is": "C in C6H17HfN2O, bonded to 3 H and C", "atoms_like_it_with_itself": 2, "bond_lengths_ang": {"H": [1.09, 1.09, 1.09], "C": [1.53]}, "height_over_the_clean_face's_outermost_heavy_atom_ang": 2.8, "binding_energy_eV": {"r²SCAN": 289.13, "HSE06": 289.15, "PBEsol": 289.13}, "shifts": [{"from": "free Hf(NEtMe)4's C bonded to 3 H and C", "eV": {"r²SCAN": -0.97, "HSE06": -0.96, "PBEsol": -0.98}, "initial-state_part_in_r²SCAN_eV": -0.28, "final-state_part_in_r²SCAN_eV": -0.69}], "in_r²SCAN": {"bader_charge_without_and_with_the_hole_e": [0.11, -1.07], "species'_gain_of_bader_electrons_with_the_hole": 0.1, "range_of_the_like_atoms'_initial-state_shifts_from_this_one_eV": [0.0, 0.2], "correction_for_the_hole's_images_already_included_eV": 3.33}}, {"line": "O 1s", "atom": "O8", "which_is": "surface O bonded to H and 2 Hf, and to Hf of the species", "atoms_like_it_with_itself": 1, "bond_lengths_ang": {"H": [0.96], "Hf": [2.18, 2.32], "species Hf": [2.39]}, "height_over_the_clean_face's_outermost_heavy_atom_ang": -1.1, "binding_energy_eV": {"r²SCAN": 536.73, "HSE06": 536.75, "PBEsol": 536.69}, "shifts": [{"from": "the substrate's own line", "eV": {"r²SCAN": 2.38, "HSE06": 2.4, "PBEsol": 2.18}, "initial-state_part_in_r²SCAN_eV": 1.44, "final-state_part_in_r²SCAN_eV": 0.94}], "in_r²SCAN": {"bader_charge_without_and_with_the_hole_e": [-1.42, -0.89], "correction_for_the_hole's_images_already_included_eV": 2.78}}, {"line": "O 1s", "atom": "O9", "which_is": "surface O bonded to 3 Hf, and to Hf of the species", "atoms_like_it_with_itself": 1, "bond_lengths_ang": {"Hf": [2.03, 2.2, 2.21], "species Hf": [2.25]}, "height_over_the_clean_face's_outermost_heavy_atom_ang": -2.7, "binding_energy_eV": {"r²SCAN": 534.92, "HSE06": 534.96, "PBEsol": 535.01}, "shifts": [{"from": "the substrate's own line", "eV": {"r²SCAN": 0.57, "HSE06": 0.61, "PBEsol": 0.5}, "initial-state_part_in_r²SCAN_eV": 0.46, "final-state_part_in_r²SCAN_eV": 0.11}], "in_r²SCAN": {"bader_charge_without_and_with_the_hole_e": [-1.35, -0.82], "correction_for_the_hole's_images_already_included_eV": 2.64}}, {"line": "O 1s", "atom": "O10", "which_is": "surface O bonded to 2 Hf, and to Hf of the species", "atoms_like_it_with_itself": 1, "bond_lengths_ang": {"Hf": [2.05, 2.09], "species Hf": [2.12]}, "height_over_the_clean_face's_outermost_heavy_atom_ang": -1.4, "binding_energy_eV": {"r²SCAN": 534.47, "HSE06": 534.48, "PBEsol": 534.58}, "shifts": [{"from": "the substrate's own line", "eV": {"r²SCAN": 0.12, "HSE06": 0.13, "PBEsol": 0.07}, "initial-state_part_in_r²SCAN_eV": -0.02, "final-state_part_in_r²SCAN_eV": 0.14}], "in_r²SCAN": {"bader_charge_without_and_with_the_hole_e": [-1.31, -0.79], "correction_for_the_hole's_images_already_included_eV": 2.73}}], "agreement_of_the_functionals": {"shifts_whose_sign_they_agree_on": 11, "shifts_whose_sign_they_disagree_on": 0, "other_shifts_within_0.1_eV_of_zero_in_one_or_more": 1, "their_mean_span": "0.07 eV, or 6% of the shifts' mean size"}, "clean_face's_top_atoms'_binding_energies_in_r²SCAN_eV": ["O bonded to H and 2 Hf, 2.6 Å deep: 535.39", "O bonded to H and 2 Hf, 1.3 Å deep: 536.52", "Hf bonded to 6 O, 3.3 Å deep: 20.79", "O bonded to H and Hf, 1.5 Å deep: 535.20", "Hf bonded to 7 O, 3.3 Å deep: 20.74", "O bonded to 3 Hf, 3.4 Å deep: 534.43", "O bonded to 4 Hf, 3.5 Å deep: 533.94", "O bonded to 4 Hf, 3.2 Å deep: 534.44"], "structure": {"about": "In Å, with z along the outward normal. The atoms with lines are numbered, and the rest of the species and the slab's nearest atoms follow.", "cell_ang": [[11.045, 0.0, 0.0], [-0.301, 10.819, 0.0], [0.0, 0.0, 27.0]], "atoms": ["Hf1 0.00 0.00 0.00", "O2 -1.52 1.21 0.18", "N3 0.70 -0.11 1.92", "C4 0.15 0.73 2.98", "C5 -2.36 -1.97 -0.62", "C6 1.84 -0.89 2.36", "C7 0.99 1.96 3.29", "O8 1.51 1.75 -0.62", "O9 -0.15 0.46 -2.20", "O10 1.65 -0.97 -0.91", "C -3.15 -1.81 0.68", "N -0.91 -1.85 -0.48", "C -0.36 -3.05 0.12", "H -3.08 -0.78 1.04", "H -2.76 -2.48 1.45", "H -4.20 -2.08 0.53", "H -2.58 -2.96 -1.05", "H -2.73 -1.23 -1.35", "H -0.77 -3.27 1.11", "H 0.72 -2.93 0.25", "H -0.53 -3.93 -0.52", "H 1.02 2.63 2.42", "H 2.02 1.71 3.54", "H 0.57 2.52 4.13", "H 0.05 0.12 3.90", "H -0.85 1.05 2.70", "H 2.22 -1.52 1.56", "H 1.56 -1.55 3.20", "H 2.67 -0.26 2.70", "H -1.98 1.82 -0.41", "H 1.80 2.30 0.11", "Hf -1.74 0.56 -3.46", "Hf 3.24 0.30 -1.17", "H 5.19 -1.39 -0.46", "Hf 0.91 -1.37 -2.82", "O -2.50 2.27 -2.38", "H 1.84 -4.50 -0.61", "Hf 0.97 2.29 -2.67", "O -3.67 0.14 -3.24", "O 8.98 -4.86 -2.63", "O 2.41 0.89 -2.89", "O 3.87 1.40 0.40", "O -1.03 -1.42 -3.81", "O -0.53 2.29 -4.09", "O 2.92 -1.73 -3.14", "O 4.24 -1.55 -0.59", "O 0.61 -3.39 -2.96", "Hf 6.95 -4.41 -2.87", "O 7.90 -2.86 -3.80", "H 4.50 1.10 1.06", "O 2.47 -4.59 -1.33", "O 1.12 -0.58 -4.79", "O 0.06 4.09 -2.15", "Hf 3.93 -3.11 -2.04"]}, "run_times": ["the ground state of a slab in VASP, in PBEsol and then r²SCAN and then HSE06, with its answer to a field (131 atoms): 2,438 s on 16 vCPUs (AMD EPYC).", "a core hole of a slab in VASP, in PBEsol and then r²SCAN and then HSE06, 10 runs (131 atoms): 1,331 to 2,723 s each on 16 vCPUs (AMD EPYC, Intel Xeon)."]}